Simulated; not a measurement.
{"formula": "Ba3GaN3", "space_group": "P6_3/m", "property": "orbital make-up of the electronic states", "method": {"name": "r²SCAN, with Löwdin's projections of the states", "program": "our DFT code", "known_error": "In our tests on 61 crystals, our DFT code and VASP agreed within 0.05 eV on a centre and 1 point on a share nine times in ten, but another choice of orbitals often changes a share by 10 to 60% of itself, and typically moves a centre by 0.1 eV, or by 0.3 for an early metal's d and 0.7 for a metal's p."}, "notes": ["Our DFT code projects the states on free atoms' orbitals, made orthogonal by Löwdin's method, and our own script averages over energy, so counts and shares are approximate.", "A shell's centre is the mean energy of the middle 80% of its filled states, over all its element's atoms, and its marks are the means around their 10% and 90% points. Its count includes its share of the bonds, so a formally empty shell has one too.", "What a shell has below the lowest energy that is counted, as in the 2s bands of N, O and F, is left out, so its count can be short.", "Energies are from the valence-band top, and states are counted down to −12 eV, or −17 for Ba 5p and Ga 4s. A shell may have gaps between its marks, so its centre is a mean and needn't be a level. Weight in a distant band can pull a mark far out, and the centre too.", "The shares of the highest filled and the lowest empty state are means over any states that are degenerate with them. Those within 0.3 eV can differ, since a flatter band nearby can outweigh that state.", "The empty d shell of Ba is projected on for the shares, and not for the counts.", "The d shell of Ba is wide enough to take in part of the neighbours' states, so its weight in the filled states can be too high.", "These states are calculated without spin–orbit coupling, which would split Ba 5p."], "caution": "Some of these results are doubtful; see the notes after them.", "structure": {"cell": {"a": 8.013, "c": 5.764}, "sites": [["Ba", "6h", 0.3615, 0.0691, 0.25], ["Ga", "2c", "1/3", "2/3", 0.25], ["N", "6h", 0.1085, 0.6914, 0.25]], "relaxed_in": "r²SCAN", "starting_structure": "a calculated one from the Materials Project"}, "values": {"filled_shells": {"Ba 5p": {"electrons_per_atom": 5.9, "centre_eV": -12.29, "lower_mark_eV": -13.5, "upper_mark_eV": -11.0}, "Ga 4s": {"electrons_per_atom": 1.0, "centre_eV": -7.39, "lower_mark_eV": -14.9, "upper_mark_eV": -4.5}, "Ga 4p": {"electrons_per_atom": 1.3, "centre_eV": -2.32, "lower_mark_eV": -8.0, "upper_mark_eV": -1.6}, "N 2p": {"electrons_per_atom": 4.5, "centre_eV": -1.19, "lower_mark_eV": -3.1, "upper_mark_eV": -0.3}}, "shares_within_0.3_eV_of_the_valence_band_top_percent": {"N 2p": 83, "Ba 5d": 8, "the rest": 8}, "shares_within_0.3_eV_of_the_conduction_band_bottom_percent": {"Ba 5d": 34, "N 2p": 9, "Ga 4s": 1, "the rest": 56}, "shares_of_the_highest_filled_state_percent": {"N 2p": 87, "Ba 5d": 6, "the rest": 7}, "shares_of_the_lowest_empty_state_percent": {"Ba 5d": 33, "N 2p": 2, "Ga 4s": 1, "the rest": 64}}, "ground_state": {"method": "r²SCAN", "program": "our DFT code", "energy_above_hull_meV_per_atom": 0, "magnetic_order": "none"}, "notes_on_the_results": {"notes": ["The highest energy at which Ba 5p holds most of the states is −10.96 eV, with no empty range between that and the next filled states.", "The rest of the states lies in shells that aren't named, such as most elements' outer s, or in no orbital, as between the atoms. At the conduction-band bottom it is so large that the named shells are a poor description. Most metals' empty p shells aren't projected on, so their neighbours' counts and shares take in part of that weight.", "The remaining notes are on the crystal's structure and ground state.", "At its size, the gap in r²SCAN is typically 20 to 40% too narrow, by our tests, and can be under half the real one."]}, "run_times": {"this_property": ["Our DFT code, r²SCAN single point with density of states, 2 runs (14 atoms, 5×5×5 k-mesh, 640-point k-mesh for the density of states): 19 to 20 s each on 16 vCPUs (AMD EPYC).", "Of these, the runs added for the analysis of the shells (methods run: r²SCAN) used 5.1 vCPU-minutes.", "Of these, the runs added for the analysis of the band edges (methods run: r²SCAN) used 5.3 vCPU-minutes.", "A calculation may also rest on runs that weren't added for it."]}}